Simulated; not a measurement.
{"formula": "ErCuSb2", "space_group": "P4/nmm", "property": "plasma frequency and Fermi velocity", "method": {"name": "r²SCAN", "program": "Our DFT code and BoltzTraP2 26.3.1", "known_error": "In our tests on 28 metals, its plasma frequencies missed the measured ones by 13% in the median and were mostly too high, most of all in the magnets Fe and FeSn, at 1.7 and 2.6 times the measured."}, "notes": ["BoltzTraP2 interpolated the bands from 1887 irreducible k-points. The sums over the Fermi surface are at 300 K, without spin–orbit coupling. The plasma frequency is Drude's, unscreened. All electrons are taken to have one mean free path λ, which isn't calculated. Correlations that make electrons heavier are left out.", "The remaining notes are on the crystal's structure and ground state.", "Er is calculated as trivalent, with its 4f electrons held in the core, so their moment and levels are left out. Its PAW file is pslibrary's, regenerated with an added f projector that was set by agreement with VASP.", "The ground state's values with spin–orbit coupling are our DFT code's without it, plus the changes that VASP finds in r²SCAN, since our DFT code can't add it with our PAW files that hold 4f electrons in the core."], "structure": {"origin_choice": 2, "cell": {"a": 4.236, "c": 9.958}, "sites": [["Er", "2c", 0.25, 0.25, 0.2519], ["Cu", "2a", 0.75, 0.25, 0], ["Sb", "2b", 0.75, 0.25, 0.5], ["Sb", "2c", 0.25, 0.25, 0.8394]], "relaxed_in": "r²SCAN", "starting_structure": "a calculated one from the Materials Project"}, "values": {"plasma_frequency_eV": 5.16, "rms_fermi_velocity_1e5_m_per_s": 8.81, "resistivity_times_mean_free_path_1e-16_ohm_m2": 19.0, "lowest_plasma_frequency_eV": 2.43, "highest_plasma_frequency_eV": 6.08, "resistivity_times_mean_free_path_along_best_axis_1e-16_ohm_m2": 14.4, "resistivity_times_mean_free_path_along_worst_axis_1e-16_ohm_m2": 52.5}, "ground_state": {"method": "r²SCAN", "program": "our DFT code", "energy_above_hull_meV_per_atom": 9, "magnetic_order_without_4f_moments": "none"}, "notes_on_the_results": {"notes": ["The plasma frequency is 6.08 eV in the ab plane and 2.43 along c, with a root mean square of 5.16. On their own k-mesh, these sums have 0.29 states per eV and atom at the Fermi level.", "The resistivity times λ is 14.4 × 10⁻¹⁶ Ω m² in the ab plane and 52.5 along c, with a harmonic mean of 19.0.", "The remaining notes are on the crystal's structure and ground state.", "An estimate puts this formula's other structure higher. It rests on a stored DFT result in VASP's r²SCAN, shifted by a fit to the scale of our DFT code's r²SCAN. Only the shift depends on a structure that a learned potential relaxed."]}, "run_times": {"this_property": ["Our DFT code, r²SCAN single point with band energies, 2 runs (8 atoms, 256 k-points): 13 s (bands at 50 k-points) and 20 s (bands at 126 k-points) on 4 vCPUs (AMD EPYC).", "Our DFT code, r²SCAN single point with band energies, 8 runs (8 atoms, 256 k-points): from 12 s (bands at 320 k-points) to 28 s (bands at 943 k-points) on 16 vCPUs (AMD EPYC), summing to 2.4 min.", "BoltzTraP2, band interpolation and Boltzmann transport, 5 runs (8 atoms, 5 bands): from 8 s (50 irreducible k-points) to 28 s (1,887 irreducible k-points) on 4 vCPUs (Intel Xeon), summing to 66 s.", "Together these used 46 vCPU-minutes."]}}